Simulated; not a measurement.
{"formula": "CeVSb3", "space_group": "Pbcm", "property": "Bader charges", "method": {"name": "r²SCAN+rVV10, with Bader's analysis of the density", "program": "our DFT code", "known_error": "In our tests on over 100 crystals, our DFT code's and VASP's mean charges of an element differed by 0.01 e in the median, and by about 0.3 e at most, in perchlorates, where our DFT code's match a calculation with all the electrons."}, "notes": ["Sites are numbered by element in the order of the structure's list, and are given only where an element's atoms differ by 0.05 e or more.", "A Bader charge is not an oxidation state: in a salt it's usually smaller, and in an alloy it also counts how the atoms share the space.", "Our own script averages the atoms' charges, and gives any maximum of the density on a bond between two like atoms of a non-metal or metalloid to those atoms.", "Electrons between the atoms, as in an electride, count as an atom's unless the density has a maximum there.", "The values leave out spin–orbit coupling.", "The remaining notes are on the crystal's structure and ground state.", "r²SCAN leaves the 4f electron of trivalent Ce at the Fermi level, which can make an insulator a metal. A partly filled 4f shell has several states in r²SCAN, and a calculation can end in one that is up to 0.1 eV per atom above the lowest.", "r²SCAN+rVV10 can give a metal moments that are too large, or that the real one lacks, and can choose the wrong order."], "caution": "The crystal's structure or ground state is in some doubt; see the notes after the results.", "values": {"mean_charges_e": {"Ce": 1.46, "V": 0.83, "Sb": -0.76}, "charges_of_unlike_sites_e": {"Sb1": -0.58, "Sb2": -1.05, "Sb3": -0.65}, "mean_basin_volumes_Å3": {"Ce": 21.8, "V": 12.6, "Sb": 30.4}}, "structure": {"cell": {"a": 13.117, "b": 6.287, "c": 6.096}, "sites": [["Ce", "4d", 0.1907, 0.0012, 0.25], ["V", "4c", 0.5981, 0.25, 0], ["Sb", "4c", 0.9985, 0.25, 0], ["Sb", "4d", 0.278, 0.4894, 0.25], ["Sb", "4d", 0.4362, 0.1064, 0.25]], "relaxed_in": "r²SCAN+rVV10", "starting_structure": "a calculated one from the Open Quantum Materials Database"}, "ground_state": {"method": "r²SCAN+rVV10", "program": "our DFT code", "energy_above_hull_meV_per_atom": 0, "magnetic_order": "ferrimagnetic", "kind_of_order_is_decided_in_this_method": false}, "notes_on_the_results": {"notes": ["The remaining notes are on the crystal's structure and ground state.", "The magnetic order is undecided, since the lowest states are too close to rank with confidence."]}, "run_times": {"this_property": ["Our DFT code, r²SCAN+rVV10 single point with Bader charges, with its SCF unconverged (20 atoms, 180 k-points, spin-polarised): 33 min on 16 vCPUs (AMD EPYC).", "Our DFT code, r²SCAN+rVV10 single point with Bader charges (20 atoms, 180 k-points, spin-polarised): 33 min on 32 vCPUs (Intel Xeon).", "Together these used 26 vCPU-hours."]}}